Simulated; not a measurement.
{"formula": "V4Ru5Ir", "space_group": "C2/m", "property": "electric field gradients and quadrupole couplings", "method": {"name": "r²SCAN", "program": "dft", "known_error": "These runs use's own PAW data, which differ from the ground state's."}, "notes": ["The gradients are for atoms at rest. Vzz is the tensor's principal value of largest size. A coupling is the size of eQVzz/h, for the isotope's tabulated quadrupole moment Q (Stone, IAEA, INDC(NDS)-0833, 2021). A site's number counts its element's sites in the structure's order.", "Spin–orbit coupling is left out, which can move the gradients at and beside Ir. In our tests it moved some heavy elements' by next to nothing, and Bi's in Bi₂Se₃ by over half."], "caution": "Some of these results are doubtful; see the notes after them.", "structure": {"cell": {"a": 13.705, "b": 3.993, "c": 5.266, "beta": 110.26}, "sites": [["V", "4i", 0.1981, 0, 0.6375], ["V", "4i", 0.4128, 0, 0.1507], ["Ru", "2a", 0, 0, 0], ["Ru", "4i", 0.2079, 0, 0.1286], ["Ru", "4i", 0.3861, 0, 0.6449], ["Ir", "2c", 0, 0, 0.5]], "relaxed_in": "r²SCAN", "starting_structure": "a calculated one from the Alexandria database"}, "values": {"sites": {"V1": {"Vzz_1e21_V_per_m2": 1.16, "asymmetry": 0.58, "isotope": "51V", "quadrupole_coupling_size_MHz": 1.46, "highest_NQR_line_MHz": 0.302}, "V2": {"Vzz_1e21_V_per_m2": 0.56, "asymmetry": 0.55, "isotope": "51V", "quadrupole_coupling_size_MHz": 0.71, "highest_NQR_line_MHz": 0.147}, "Ru1": {"Vzz_1e21_V_per_m2": 4.32, "asymmetry": 0.94, "isotope": "101Ru", "quadrupole_coupling_size_MHz": 48.1, "highest_NQR_line_MHz": 12.8}, "Ru2": {"Vzz_1e21_V_per_m2": -3.16, "asymmetry": 0.12, "isotope": "101Ru", "quadrupole_coupling_size_MHz": 35.1, "highest_NQR_line_MHz": 10.5}, "Ru3": {"Vzz_1e21_V_per_m2": -2.6, "asymmetry": 0.64, "isotope": "101Ru", "quadrupole_coupling_size_MHz": 28.9, "highest_NQR_line_MHz": 8.12}, "Ir": {"Vzz_1e21_V_per_m2": -12.4, "asymmetry": 0.52, "Vzz_axis": "towards a neighbouring Ru", "isotope": "191Ir", "quadrupole_coupling_size_MHz": 244, "highest_NQR_line_MHz": 128}}}, "ground_state": {"method": "r²SCAN", "program": "dft", "energy_above_hull_meV_per_atom": 33, "magnetic_order": "none"}, "notes_on_the_results": {"notes": ["By Löwdin's projections in the DFT code, Ir's d orbitals hold 7.91 electrons, and dxy + dx²−y² − (dxz + dyz)/2 − dz² is +0.01, with z along the axis of Vzz. These counts move charge from anions to cations, so they compare only between sites with like neighbours, and to about 0.03 electron. A positive imbalance makes Vzz more positive, but uneven p orbitals, which aren't counted, often outweigh it.", "The gradient at Ir is less sure than the known error says.", "At V1, V2, Ru1, Ru2 and Ru3, a coarser mesh of k-points may change the gradient by up to a quarter, or by 0.04 × 10²¹ V/m² where it is small.", "Where the asymmetry is near 1, Vzz's sign and axis say little."]}, "run_times": {"this_property": ["r²SCAN single point with electric field gradients (10 atoms, 3,087 k-points): 1.8 min on 16 vCPUs (Intel Xeon).", "r²SCAN single point with electric field gradients on a coarser k-mesh as a check (10 atoms, 1,500 k-points): 2.1 min on 4 vCPUs (Intel Xeon).", "r²SCAN single point (10 atoms, 800 k-points): 22 s on 16 vCPUs (AMD EPYC).", "Together these used 43 vCPU-minutes."]}}